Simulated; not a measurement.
{"formula": "Mg3HgO4", "space_group": "Cmmm", "property": "point defect", "of": {"defect": "Li on Mg's site", "site": ["Mg", "4f", 0.25, 0.25, 0.5]}, "method": {"name": "r²SCAN supercell at one k-point, searched from several starting structures in PBEsol, relaxed in VASP, given its energies by single points in our DFT code, corrected for its size, and set against HSE06's band edges", "program": "VASP 6.6.1 for the supercells' structures, with our DFT code for their energies, our DFT code for the band edges and the permittivity, and pydefect 0.10.1 for the correction", "known_error": "Twenty-four acceptors' levels were 0.26 eV from measured ones on average, and mostly too deep, and localised holes were up to 0.8 eV too deep; formation energies were 0.5 eV off for Schottky and Frenkel pairs, nearly all in halides, and a like calculation of neutral oxygen vacancies was 0.8 eV off. All those tests but the oxygen vacancies' had VASP's energies for the supercells, and not our DFT code's. The cells weren't relaxed again in our DFT code, which would usually change the energies only slightly."}, "notes": ["Charges from +1 to −1 were calculated, in a supercell of 96 atoms whose images lie 10.8 Å apart. There, at one mean-value k-point, away from Γ, VASP relaxed eleven defect structures with PBEsol, and then, with r²SCAN, the best at each charge that the defect held. A relaxation stops, often at its first step in the second functional, once it is predicted to gain under 4 meV more in the first or 8 meV in the second, and that gain is counted. One that runs out of steps may have up to 50 meV left. The size correction (after Kumagai and Oba) uses a static permittivity of 18 to 22 by axis. Of two sites it is on the one that is lowest at a charge of −1, by 0.65 eV in PBEsol. Its other charges were started only there, and on another site its levels may differ.", "Only the nearest neighbours are listed, so longer bonds may be left out.", "The remaining notes are on the crystal's structure and ground state.", "The gap in r²SCAN is typically 20 to 30% too narrow, by our tests."], "caution": "Some of these results are doubtful; see the notes after them.", "structure": {"cell": {"a": 6.297, "b": 8.805, "c": 3.1}, "sites": [["Mg", "2a", 0, 0, 0], ["Mg", "4f", 0.25, 0.25, 0.5], ["Hg", "2b", 0.5, 0, 0], ["O", "4h", 0.2184, 0, 0.5], ["O", "4i", 0, 0.2371, 0]], "relaxed_in": "r²SCAN", "starting_structure": "a guess, made by putting other elements into a known structure and scaling its cell"}, "values": {"host_band_gap_eV": 2.15, "stable_charges": null, "transition_levels": [{"charges": "0/-1", "above_valence_band_eV": null, "below_conduction_band_eV": null}], "formation_energy_with_fermi_level_at_valence_band_top_eV": {"+1": null, "0": 0.28, "-1": 0.86}, "formation_energy_with_fermi_level_in_mid_gap_eV": -0.21, "growth_for_these_energies": {"chemical_potentials_from_elements_at_0_K_eV": {"Li": -2.88, "Mg": -5.13}, "in_equilibrium_with": ["the phases into which the crystal would decompose, in its place", "elemental Hg", "solid MgO from the Materials Project", "solid MgHgO₂ (structure by analogy)", "solid Li₂HgO₂ from our own calculations"]}, "unpaired_electrons": {"0": 1, "-1": 0}}, "ground_state": {"method": "r²SCAN", "program": "our DFT code", "energy_above_hull_meV_per_atom": 171, "magnetic_order": "none"}, "notes_on_the_results": {"notes": ["Aligned by the mean electrostatic potential, HSE06's valence-band top lies 0.74 eV below r²SCAN's, and its conduction-band bottom 0.17 eV above r²SCAN's, whose gap is 1.23 eV with the supercell's settings. These values leave out spin–orbit coupling, which narrows the ground state's gap by 0.05 eV. Unless it is said below, a deep level stays put while those edges move, so its depth changes by that edge's shift.", "The formation energies and levels are from single points in our DFT code with r²SCAN, at the same k-point, on the structures that VASP relaxed: the perfect cell's and the defect's at charges of +1 and −1, and also as the trapped hole distorts it. The elements' energies are our DFT code's too, as the chemical potentials are. The structures, the spins, the orbitals that decide which states count and the relaxation that follows a capture are VASP's. So are r²SCAN's own gap and band edges above, and the energy by which the perfect crystal traps a carrier, which therefore compares only roughly with the energies here.", "At the level (0/−1) the hole is localised on and around one Hg (one with 6 O neighbours). Its energy is taken from the orbital that it empties, in the distorted cell with that orbital filled, since r²SCAN would spread it out, and moves with the valence-band top from r²SCAN to HSE06. In our tests holes that spread this far over their neighbours came out 0.2 to 0.3 eV too deep in a cell of the usual size. It isn't known whether the defect can turn positive, since no starting structure put a second hole into the first one's distortion.", "At a charge of −1, it has 6 O at 2.31 to 2.40 Å, where Mg had 6 O at 2.21 Å. At a charge of 0 the defect has the localised hole. 33% of its orbital is on one Hg, with 56% in all on four O nearby. The Hg's 6 bonds to O, of 2.29 to 2.40 Å, change by between −0.15 and +0.02 Å.", "By these energies the crystal can't form from O₂ at 1000 K and 1 bar (−1.10 eV for O), so, of the growths that its competing phases allow, the one that needs the least of that gas is taken, whether or not it is the best. These energies put the crystal 171 meV per atom above its competing phases of other formulas, so it is taken as level with them, which narrows the chemical potentials' range or fixes them.", "The following capture's numbers are only for information, and aren't settled, since the carrier is loosely trapped, and in GaN such a one's emission came out 0.8 eV too low. At a charge of 0 the defect can capture an electron from the conduction-band bottom, which frees 1.56 eV. The atoms then move, by 1.9 amu^½ Å in mass-weighted distance, and give 0.95 eV to phonons, so the emission peaks at 0.62 eV. Of that relaxation, 0.34 eV is the correction for the cell's size, mostly for the ions' polarisation beyond it. The motion and its forces are only those within the cell. By the forces that set off that motion, the phonons' mean energy is 64 meV, and so the Huang–Rhys factor is 15. That makes the band 0.58 eV wide at half its height in the cold, and 0.63 eV at 300 K. The two states' parabolas cross 0.10 eV up, which is the classical barrier to capture without light. Any error in HSE06's gap passes into these energies.", "By this method a hole also traps itself in the perfect crystal, by 0.34 eV, so no more than the rest of its depth binds it to the defect.", "With the Fermi level less than 1.28 eV below the conduction-band bottom its energy is below zero, so it would form until it had pushed the Fermi level back. No growth is in equilibrium with so unstable a crystal. Its own atoms' chemical potentials are on average 0.17 eV higher than those that are used, and one element's may be many times that, which would shift the formation energies, but not the levels.", "With two or more holes, this defect may have a lower structure than the search found, since two O atoms can then bond, and not every pair was tried. So the values that this is likeliest to change aren't given, and the others are for the structures that were found."]}, "run_times": {"this_property": ["Our DFT code, r²SCAN single point, 5 runs: from 4 s (8 atoms, 120 k-points) to 41 s (96 atoms, 1 k-point) on 4 vCPUs, summing to 2.6 min.", "Our DFT code, HSE06 single point with band energies (8 atoms, 225 k-points, bands at 4 k-points): 50 s on 16 vCPUs (AMD EPYC).", "Our DFT code, r²SCAN single point with band energies, 2 runs (8 atoms, 250 k-points): 4 s (bands at 4 k-points) and 8 s (bands at 22 k-points) on 4 vCPUs.", "Our DFT code, r²SCAN DFPT Γ-point phonons, permittivity and Born charges with their ground state (8 atoms, 180 k-points, further k-points of its own for the field's response): 21 s on 16 vCPUs (AMD EPYC).", "pydefect, finite-size charge corrections, 16 runs: 2 to 3 s each on 4 vCPUs (AMD EPYC), summing to 39 s.", "Its runs, timed or not, include those on the perfect crystal, and any on an element, but not those behind its hull of competing phases."]}}